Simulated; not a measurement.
{"formula": "Eu2(CO3)2(C2O4)·2H2O", "space_group": "Amm2", "property": "lattice thermal conductivity", "of": {"temperature_K": 600}, "method": {"name": "the phonons' Boltzmann equation by relaxation times, with three-phonon and isotope scattering but none by spins, and wave-like tunnelling between branches, on forces from r²SCAN", "program": "The DFT code and phono3py 4.13, with our own scripts for the force constants", "known_error": "In our tests near 300 K, some in PBEsol, crystals that were too anharmonic for this method or had imaginary modes came out at 0.3 to 4 times the measured value."}, "notes": ["Hydrogen's zero-point motion is large, and its effect on the force constants is left out. An element's sites are numbered in the order in which the structure lists them.", "Wavevectors q are in the reciprocal axes of the conventional cell. After ≡ comes the shortest equivalent one.", "The remaining notes are on the crystal's structure and ground state.", "r²SCAN puts Eu's filled 4f levels too high, which narrows the gap of a compound of divalent Eu or closes it, and its volume can be 5% too small. It also binds trivalent Eu too weakly, by about 0.6 eV for each Eu atom beyond its usual error, in our test against measurement.", "Beside the open 4f shell of trivalent Ce, Eu or Yb, the gap in r²SCAN usually opens at the 4f levels, and was 4 to 8 times too narrow in our tests on five oxides.", "r²SCAN can choose the wrong magnetic order, or give one to a crystal that really has none."], "caution": "Some of these results are doubtful; see the notes after them.", "structure": {"cell": {"a": 4.841, "b": 15.294, "c": 7.972}, "sites": [["Eu", "4d", 0, 0.2078, 0], ["H", "4d", 0, 0.0977, 0.4013], ["H", "4d", 0, 0.0975, 0.6038], ["C", "2a", 0, 0, 0.101], ["C", "2a", 0, 0, 0.9054], ["C", "4e", 0.5, 0.2289, 0.1906], ["O", "4d", 0, 0.0732, 0.1717], ["O", "4d", 0, 0.0731, 0.8341], ["O", "4d", 0, 0.1333, 0.5028], ["O", "4e", 0.5, 0.1872, 0.0493], ["O", "8f", 0.2665, 0.2492, 0.2525]], "relaxed_in": "r²SCAN", "starting_structure": "a measured one from the Crystallography Open Database"}, "values": {"conductivity_W_per_m_K": null}, "ground_state": {"method": "r²SCAN", "program": "dft", "energy_above_hull_meV_per_atom": 15, "magnetic_order": "ferrimagnetic"}, "notes_on_the_results": {"notes": ["The conductivity isn't settled, since the fitted force constants give imaginary phonons, among them one of 67i cm⁻¹ at the zone-boundary point q = (0, 0, 1) ≡ (0, 1, 0) (in the Brillouin zone of Amm2), with 90% of its kinetic energy on O (46% on O3 and 33% on O5). That may be the fit's error or a real instability.", "With the imaginary modes simply left out, phono3py gives 0.81 W/(m K) at 600 K, as a mean over directions, with principal values from 0.67 to 1.00. That is by relaxation times and tunnelling, and without four-phonon scattering. It may be far off, and counts as no value. In our test in DFT, five real crystals with modes of up to 110i cm⁻¹ came out at 0.3 to 1.9 times their measured conductivities.", "The forces are those of the ferrimagnetic state that was calculated, at 0 K. Its spins then have less symmetry than the crystal, so the fit averages the force constants over their domains, and misses the harmonic forces by 2.8%. Heat that the spins carry is left out, and so is their scattering of phonons. That scattering would lower the lattice's part, above all where the spins are disordered. In our test at 300 K, MnF₂, MnO and MnTe, and NiO and Fe₂O₃ with a U, came out at 0.7 to 1.4 times their measured conductivities, but Cr₂O₃ at 3.4 times.", "Its harmonic spectrum, by frozen waves, isn't settled, since shifts of the atoms by about 0.003 Å changed the energy or the moments by more than harmonic forces allow. So its stability isn't known, and the same may have spoilt the numbers here.", "The remaining notes are on the crystal's structure and ground state.", "Its Eu has a moment of about 6 μB, which marks it as trivalent, or nearly so. The real trivalent ion has no moment in its ground state, since its orbital moment, which is left out here, cancels its spin. r²SCAN also puts its one empty majority-spin 4f level at or just above the Fermi level, which closes any real gap or makes it far too narrow.", "Its opposed Eu moments are equal, as in an antiferromagnet, and it counts as ferrimagnetic only because the cell that was calculated lacks the symmetry that relates their sites in the structure that is given.", "In its magnetic order, a distortion shifts atoms by up to 0.10 Å, which is averaged out in the structure that is given."]}, "run_times": {"this_property": ["Drawing of randomly displaced supercells: 4 s on 4 vCPUs (Intel Xeon).", "r²SCAN single point, 40 runs (spin-polarised): from 2.4 min (132 atoms, 12 k-points) to 18 min (220 atoms, 12 k-points) on 16 vCPUs (AMD EPYC), summing to 4.9 h.", "phono3py, harmonic phonons, after a fit of force constants to given forces (22 atoms, 270 q-points): 3.2 min on 16 vCPUs (AMD EPYC).", "phono3py, phonon Boltzmann transport by relaxation times with three-phonon scattering, after a fit of force constants to given forces (22 atoms, 270 q-points): 2.8 min on 16 vCPUs (Intel Xeon).", "Together these used 79 vCPU-hours."]}}